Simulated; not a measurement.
{"formula": "Rb2Hg7", "space_group": "P-3m1", "property": "optical response and colour of a metal", "method": {"name": "r²SCAN", "program": "dft", "known_error": "In our tests on 21 metals, its reflectance near 633 nm missed the measured one by 4 percentage points in the median, but by 19 to 28 in copper, TiN and AuAl₂, and in an earlier test by 38 in VN."}, "notes": ["The spectrum is that of independent particles, without local fields or spin–orbit coupling. The free electrons' damping isn't calculated, but taken as 0.1 eV. The transitions between bands are smeared by 0.1 eV, and their lifetimes, which would smooth peaks and dips, are left out.", "A reflectance is a flat surface's at normal incidence, and the colour is that of its mirror reflection in daylight. They and ε are means over polarisations. The film is free-standing and has that mean ε, and the sunlight is AM1.5G. The sphere is far smaller than the wavelength, and a value for a range is a mean over photon energy. The dip is the lowest clear local minimum from 390 to 750 nm, and its place is only rough.", "The lowest plasmon is taken as the first energy at which ε₁ rises through zero with an ε₂ under 2, or under 5 if that zero is sharp. The strongest peak of energy loss can lie far higher."], "values": {"unscreened_plasma_energy_of_free_electrons_eV": 3.51, "least_unscreened_plasma_energy_over_polarisations_eV": 3.44, "polarisation_of_plasmon_and_onset": "none, as they are those of the mean ε", "lowest_plasmon_eV": 6.54, "interband_onset_eV": null, "reflectance_percent": {"450 nm": 46, "550 nm": 36, "633 nm": 27, "650 nm": 26}, "permittivity_at_633_nm": {"ε1": 4.1, "ε2": 6.2}, "dip_in_reflectance": {"wavelength_nm": 650, "reflectance_percent": 26}, "interband_ε2": {"0.5 eV": 59, "0.75 eV": 17, "1 eV": 13, "1.25 eV": 17, "1.5 eV": 8.4, "2 eV": 6.4, "3 eV": 15, "5 eV": 2.4}, "colour_CIELAB": {"L*": 66, "a*": -4, "b*": -12, "C*": 12}, "sunlight_absorbed_by_an_opaque_piece_percent": 50, "daylight_through_a_10_nm_film_percent": 42, "width_of_hyperbolic_range_eV": 0.0, "absorption_of_a_small_sphere_in_water_um2_per_um3": {"400 to 700 nm": 16, "700 to 1350 nm": 13}, "mean_interband_ε2_from_800_to_2500_nm": 18}, "structure": {"cell": {"a": 7.043, "c": 6.574}, "sites": [["Rb", "2d", "1/3", "2/3", 0.155], ["Hg", "1a", 0, 0, 0], ["Hg", "6i", 0.1801, 0.8199, 0.6643]], "relaxed_in": "r²SCAN", "starting_structure": "a calculated one from the Materials Project"}, "ground_state": {"method": "r²SCAN", "program": "dft", "energy_above_hull_meV_per_atom": 0, "magnetic_order": "none"}, "notes_on_the_results": {"notes": ["The free electrons' plasma energy is 3.51 eV (3.6 across c and 3.4 along c). The mean ε₁ first rises through zero at 1.74 eV, but with an ε₂ of 5.8 that is too damped to count as a plasmon. The lowest zero that is sharp, or has little loss, is the plasmon at 6.54 eV. By axis, the lowest plasmons are: 6.48 eV (a zero at 1.79 eV is too damped) across c and 6.65 eV (a zero at 0.84 eV is too damped) along c.", "Up to 8 eV, the mean ε₂ of the transitions between bands has a local peak of 15 at 2.9 eV. It is already over 1 at 0.3 eV, the lowest energy that is looked at, so no onset is given. A clear window, in which it stays under 1 just above the plasmon, is looked for only where the plasmon lies under 5 eV.", "At 633 nm, depending on the polarisation, it reflects 25% across c and 31% along c, a contrast of 6 points.", "Between 0.5 and 5 eV, a small sphere of it in water absorbs with its most prominent peak at 4.96 eV, where its cross-section for each volume is 177 μm² per μm³ and ε is −2.5 + 2.2i for the polarisation that absorbs most. The sphere's plasmon needs ε₁ near −3.5 and a small ε₂.", "From 0.85 eV to 1.25 eV, ε₁ is negative for one polarisation and positive for another, and that is the widest of several such stretches. But to count as hyperbolic it has to be larger in size than ε₂ in both, and no such range is 0.05 eV wide. Within that stretch it comes nearest at 1.04 eV, where ε is −13 + 14i across c and 9.6 + 15i along c."]}, "run_times": {"this_property": ["r²SCAN single point with independent-particle optics (9 atoms, 252 k-points, 76 empty bands): 29 min on 4 vCPUs (AMD EPYC)."]}}